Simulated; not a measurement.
{"formula": "ZrRhIrSn", "space_group": "F-43m", "property": "orbital make-up of the electronic states", "method": {"name": "r²SCAN, with Löwdin's projections of the states", "program": "our DFT code", "known_error": "In our tests on 61 crystals, our DFT code and VASP agreed within 0.05 eV on a centre and 1 point on a share nine times in ten, but another choice of orbitals often changes a share by 10 to 60% of itself, and typically moves a centre by 0.1 eV, or by 0.3 for an early metal's d and 0.7 for a metal's p."}, "notes": ["Our DFT code projects the states on free atoms' orbitals, made orthogonal by Löwdin's method, and our own script averages over energy, so counts and shares are approximate.", "A shell's centre is the mean energy of the middle 80% of its filled states, over all its element's atoms, and its marks are the means around their 10% and 90% points. Its count includes its share of the bonds, so a formally empty shell has one too.", "Energies are from the Fermi level, and states are counted down to −12 eV, or −17 for Zr 4d, Sn 5s and Sn 5p. A shell may have gaps between its marks, so its centre is a mean and needn't be a level. Weight in a distant band can pull a mark far out, and the centre too.", "Densities of states are of both spins, and are converged to about 5%, except beside narrow peaks and in dips. Those at the Fermi level are averaged over about 0.1 eV, so beside a steep edge they take in its tail.", "The rest of the states lies in shells that aren't named, such as most elements' outer s, or in no orbital, as between the atoms. Most metals' empty p shells aren't projected on, so their neighbours' counts and shares take in part of that weight.", "These states are calculated without spin–orbit coupling, which would split Ir 5d and Sn 5p.", "The remaining notes are on the crystal's structure and ground state.", "The magnetic orders were compared without spin–orbit coupling, which is strong on Rh, and can change which is lowest."], "caution": "The crystal's structure or ground state is in some doubt; see the notes after the results.", "structure": {"cell": {"a": 6.509}, "sites": [["Zr", "4a", 0, 0, 0], ["Rh", "4c", 0.25, 0.25, 0.25], ["Ir", "4d", 0.75, 0.75, 0.75], ["Sn", "4b", 0.5, 0.5, 0.5]], "relaxed_in": "r²SCAN", "starting_structure": "a calculated one from the Alexandria database"}, "values": {"filled_shells": {"Zr 4d": {"electrons_per_atom": 2.9, "centre_eV": -3.64, "lower_mark_eV": -6.5, "upper_mark_eV": -1.2}, "Rh 4d": {"electrons_per_atom": 8.5, "centre_eV": -3.03, "lower_mark_eV": -5.0, "upper_mark_eV": -1.2}, "Ir 5d": {"electrons_per_atom": 8.1, "centre_eV": -3.42, "lower_mark_eV": -5.3, "upper_mark_eV": -1.6}, "Sn 5s": {"electrons_per_atom": 1.3, "centre_eV": -9.2, "lower_mark_eV": -10.3, "upper_mark_eV": -4.0}, "Sn 5p": {"electrons_per_atom": 2.8, "centre_eV": -4.66, "lower_mark_eV": -6.5, "upper_mark_eV": -1.5}}, "states_at_the_fermi_level_per_eV_per_atom": null, "mean_states_per_eV_per_atom_in_ranges_from_the_fermi_level": {"−1.5 to 0 eV": 0.36, "−0.3 to 0 eV": 0.25, "0 to 0.3 eV": 0.76, "0 to 1.5 eV": 0.61}, "shares_at_the_fermi_level_percent": {"Rh 4d": 34, "Ir 5d": 29, "Zr 4d": 14, "Sn 5p": 12, "Sn 5s": 2, "the rest": 8}, "states_at_the_fermi_level_per_eV_per_atom_of_its_element": null}, "ground_state": {"method": "r²SCAN", "program": "our DFT code", "energy_above_hull_meV_per_atom": 106, "magnetic_order": "antiferromagnetic"}, "notes_on_the_results": {"notes": ["No value is given for the states at the Fermi level, since the states vary too steeply with energy there for an average to describe them.", "Within 1.5 eV of the Fermi level the density of states, per eV and atom and averaged over about 0.1 eV, is highest (1.44) at −0.45 eV. It stays above half of that from −0.62 to −0.28 eV. Within 1.5 eV of the Fermi level it is lowest (0.028) at −0.90 eV.", "The remaining notes are on the crystal's structure and ground state.", "DFT often gives a metal weak moments that the real one lacks, so this one's may not be real."]}, "run_times": {"this_property": ["Our DFT code, r²SCAN single point with density of states (8 atoms, 9×9×9 k-mesh, 17×17×17 k-mesh for the density of states, spin-polarised): 93 s on 16 vCPUs (Intel Xeon)."]}}